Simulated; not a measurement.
{"formula": "TiMn2Rh3", "space_group": "P4/mmm", "property": "magnetic moments under pressure", "method": {"name": "r²SCAN, from cells of slightly less and more volume with the shape and atoms relaxed, at 0 K", "program": "dft", "known_error": "In our tests of r²SCAN on three strongly magnetic metals, the net moment's fall with pressure was within 12% of the measured one in two of them, but three times too small in YFe₂, and in 29 crystals whose d ln m/d ln V was 1 or more, another meta-GGA found no magnetic order in half, and typically differed by a factor of two in the rest."}, "notes": ["r²SCAN can give V, Cr or Mn moments that are too large, or that the real metal lacks, and may then make it far too soft. In one test, on ten metals in which a third or more of the atoms were of those elements and had at least 1 μB, three bulk moduli were 24 to 43% below the measured ones, and the rest within 18%.", "The remaining notes are on the crystal's structure and ground state.", "r²SCAN can give a metal moments that are too large, or that the real one lacks, and can choose the wrong order.", "r²SCAN's large moments on Mn made several metals' volumes over 5% too large in our tests."], "structure": {"cell": {"a": 3.086, "c": 9.024}, "sites": [["Ti", "1a", 0, 0, 0], ["Mn", "2g", 0, 0, 0.3381], ["Rh", "1d", 0.5, 0.5, 0.5], ["Rh", "2h", 0.5, 0.5, 0.1603]], "relaxed_in": "r²SCAN", "starting_structure": "a calculated one from the Alexandria database"}, "values": {"log_moment_slope_with_log_volume": 0.29, "hydrostatic_bulk_modulus_GPa": 184}, "ground_state": {"method": "r²SCAN", "program": "dft", "energy_above_hull_meV_per_atom": 26, "magnetic_order": "antiferromagnetic"}, "notes_on_the_results": {"notes": ["With 2% less and more volume (steps of 0.02 in ln V), and the shape and atoms relaxed, in the same magnetic order, the pressure changes by +3.87 and −3.49 GPa, which is a bulk modulus of 184 GPa. Each 1% of volume changes a by 0.30% and c by 0.40%.", "The integral of the spin density's size, which is 1.66 μB per atom, changes by −0.58% when squeezed and by +0.60% when stretched, so d ln m/d ln V is 0.29.", "The remaining notes are on the crystal's structure and ground state.", "The crystal lies 26 meV per atom above another structure of this formula, one built by analogy with a form of TiRh₃In₂, in space group Cmmm."]}, "run_times": {"this_property": ["r²SCAN relaxation in a fixed cell, 5 runs (12 atoms, 484 k-points, spin-polarised): from 29 s (1 step) to 66 s (4 steps) on 16 vCPUs (Intel Xeon), summing to 3.6 min."]}}